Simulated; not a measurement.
{"material": "amorphous ZrO₂", "defect": "Sc in place of Zr", "method": "These results are calculated by density functional theory, in the hybrid HSE06 unless a key names another functional. The film is modelled by 6 periodic cells, with no surface, which were chosen from 12 for a low energy and a wide gap. First the learned potential PET-MAD-S 1.6 quenched them from the melt at about 70 K/ps, with springs to keep hot anions from pairing. r²SCAN then aged each by keeping whichever of over 100 local disturbances lowered it, and r²SCAN+rVV10 relaxed it to zero stress. Plain r²SCAN then relaxed its atoms once more. Each site is a random Zr atom of a cell. The film only relaxes about the defect, and isn't melted or annealed with it, so an impurity that was there during growth may be bonded otherwise. Our plane-wave PAW DFT code relaxed each charge at fixed volume and spin, first in r²SCAN (500 eV) from distorted starts and from the neighbouring charges' structures, and then in HSE06 (450 eV) from the best of those, at Γ. Spin–orbit coupling and zero-point motion are left out. Charged cells have Kumagai and Oba's correction, and vertical levels that of Gake et al., both in our own code, with the film's dielectric constants from perturbation theory in r²SCAN, at Γ in one to three of its cells.", "known_error": "In our tests, mostly on vacancies, H and main-group guests in oxides and nitrides, a site's thermodynamic level in HSE06 moved by 0.05 eV in VASP at the same structures (root mean square), by 0.2 in a cell four times as large, and by 0.2 with 60% more starts, which moved a mean of six sites by 0.1. Most hardly moved, and a few by 1 eV or more. Those starts moved HSE06's vertical levels by 0.4 eV, and formation energies in both HSE06 and r²SCAN by 0.2, apart from two sites in Si₃N₄. Where we compared them, HSE06's gaps of such cells lay from about 1.5 eV under measured ones (SiO₂ and AlN) to about 1 over (Nb₂O₅), so whether a level near an edge is in a real film's gap isn't settled.", "check_against_measurements": "In HSE06, eleven vertical levels in amorphous oxides were 0.9 eV from measured absorption, photoemission and detrapping energies (root mean square), which misses our bar of 0.6, though an absorption also has the attraction that these leave out. The error in a change was 1.2 eV, against 2.1 for predicting none. HSE06's thermodynamic levels in two silicate glasses failed against redox potentials in melts: under 80% of pairs were in order, and changes were worse than predicting none. A melt compensates each charge and these cells don't, and the errors follow the defect's charge, by about 1 eV for each unit.", "definitions": "A level is the Fermi level at which two relaxed charges are equal in energy, whatever barrier lies between them. A vertical level keeps the atoms of its first charge, and has no attraction between electron and hole. Each method's edges are its own highest filled and lowest empty levels of the same cell with nothing added. They can be tail states, and they and the film's own traps can lie on the miscoordinated atoms that a fast quench leaves. U is the level at which a charge gains an electron less that at which it loses one. It is given only at sites where every carrier is on or beside the defect, and the spin on the Sc changes in both steps with no bond between anions made or broken, so its mean needn't be the difference of the mean levels. A carrier counts as spread if under about half of it lies in a sphere of 15 atoms' volume. So small a cell can't hold a shallow, hydrogen-like state. A state with no unpaired electron is spin-restricted. Each method has its own state of each charge, which is the lowest that it found, except that one with a spread carrier has to be 0.7 eV lower to count, and one with a carrier trapped elsewhere 0.5 eV. Charges that weren't tried can be lower, as the film itself can trap further carriers. A bond is any contact within 0.45 Å of the covalent radii's sum that no third atom bridges at over 80°. Formation energies have the Fermi level at the method's own valence edge, and exchange atoms with hcp Sc and ω-Zr. They leave out what the glass itself gained, where undoing the defect shows a gain. If the Sc held all the change, its formal valence would be the charge plus 4. An atom's spin or share is that in its Voronoi cell.", "charges_tried": ["0", "−1"], "site": "3 of 6", "place_angstrom": [1.49, 9.95, 1.99], "bonds_of_the_Zr_that_was_there_in_r2scan": "O at 2.06, O at 2.10, O at 2.14, O at 2.14, O at 2.18, O at 2.19, O at 2.43 Å", "the_host_cells_atoms_by_number_of_bonds_in_r2scan": {"O": {"2": 2, "3": 44, "4": 26}, "Zr": {"5": 1, "6": 14, "7": 17, "8": 4}}, "structure_before_relaxing_made_from_the_r2scan_host": {"lattice_angstrom": [[10.934, -0.122, 0.162], [-0.114, 11.28, 0.072], [0.161, 0.07, 10.862]], "positions_angstrom": {"O1": [3.13, 9.31, 3.2], "O2": [2.6, 5.38, 9.8], "O3": [5.47, 4.79, 5.38], "O4": [10.8, 6.61, 10.31], "O5": [4.55, 7.03, 3.26], "O6": [2.62, 10.76, 8.12], "O7": [4.6, 0.75, 9.43], "O8": [3.43, 4.46, 2.07], "O9": [6.38, 7.21, 7.99], "O10": [10.29, 1.44, 11.53], "O11": [7.09, 6.42, 3.68], "O12": [6.81, 1.28, 4.74], "O13": [9.45, -0.11, 6.65], "O14": [0.7, 9.49, 3.93], "O15": [7.52, 9.7, 7.96], "O16": [8.4, 7.69, 9.93], "O17": [2.09, 2.19, 8.44], "O18": [2.09, 0.56, 2.9], "O19": [9.95, 2.79, 7.47], "O20": [8.09, 10.7, 4.19], "O21": [4.83, 9.09, 8.9], "O22": [7.8, 10.85, 10.19], "O23": [1.36, 7.56, 6.01], "O24": [4.35, 2.72, 0.36], "O25": [3.5, 4.63, 7.32], "O26": [9.49, 7.07, 3.08], "O27": [10.01, 9.75, 10.71], "O28": [7.24, 2.45, 10.12], "O29": [2.85, 8.97, 0.73], "O30": [9.56, 6.37, 6.43], "O31": [8.59, 5.69, 1.14], "O32": [11.3, 3.45, 9.98], "O33": [6.01, 9.33, 2.89], "O34": [0.92, 5.54, 1.14], "O35": [10.4, 11.09, 2.65], "O36": [4.42, 11.37, 4.52], "O37": [10.81, 5.21, 4.39], "O38": [1.76, 3.09, 3.58], "O39": [4.76, 0.81, 1.92], "O40": [8.69, 3.93, 5.16], "O41": [4.44, 7.04, 6.27], "O42": [0.84, 10.7, 6.16], "O43": [-0.87, 3.77, 2.12], "O44": [10.79, 1.36, 4.8], "O45": [3.03, 5.32, 4.55], "O46": [4.48, 3.01, 3.83], "O47": [6.97, 3.86, 3.37], "O48": [7.43, 1.69, 7.17], "O49": [7.08, 4.29, 7.31], "O50": [3.61, 6.7, 0.73], "O51": [1.58, 7.08, 3.39], "O52": [0.49, 8.33, 1.2], "O53": [8.52, -2.15, 1.88], "O54": [2.6, 1.38, 5.91], "O55": [9.32, 8.7, 5.12], "O56": [7.27, 0.68, 1.59], "O57": [3.28, 9.25, 5.98], "O58": [-0.09, 0.63, 8.6], "O59": [2.0, -0.06, 10.96], "O60": [5.85, 5.12, 1.22], "O61": [8.75, 4.98, 9.45], "O62": [4.89, 2.57, 6.55], "O63": [2.16, 8.43, 9.18], "O64": [5.61, 5.13, 9.49], "O65": [1.75, 2.48, 11.95], "O66": [5.15, 10.12, 0.27], "O67": [11.18, 5.35, 8.0], "O68": [6.61, 9.12, 5.47], "O69": [5.36, 10.92, 7.0], "O70": [6.27, 7.72, 11.27], "O71": [10.48, 8.63, 8.12], "O72": [1.26, 3.57, 6.27], "Zr73": [6.75, 3.14, 5.47], "Zr74": [9.7, 6.71, 8.46], "Zr75": [10.09, 10.6, 4.74], "Zr76": [8.11, 3.04, 8.47], "Zr77": [9.52, 7.8, 0.93], "Zr78": [0.22, 1.96, 2.57], "Zr79": [1.01, 1.56, 10.16], "Zr80": [1.61, 5.07, 3.0], "Zr81": [6.15, 0.06, 3.25], "Zr82": [8.96, -0.27, 1.03], "Zr83": [0.53, 1.47, 6.7], "Zr84": [10.26, 4.59, 0.39], "Zr85": [1.77, 4.26, 8.33], "Zr86": [3.31, 3.48, 5.48], "Zr87": [4.24, 4.82, 10.97], "Zr88": [5.41, 5.53, 7.36], "Zr89": [6.99, 5.89, -0.26], "Zr90": [7.69, 8.39, 3.82], "Zr91": [8.64, 5.02, 3.35], "Zr92": [4.13, 0.97, 7.46], "Zr93": [3.44, 10.21, 9.93], "Zr94": [5.26, 5.06, 3.3], "Zr95": [5.36, 8.72, 6.94], "Zr96": [4.59, 8.38, 1.72], "Zr97": [3.38, 2.28, 2.22], "Zr98": [1.96, 7.23, 10.82], "Zr99": [10.34, 4.45, 6.24], "Zr100": [7.32, 11.15, 6.26], "Zr101": [2.62, 10.86, 4.73], "Zr102": [10.79, 7.36, 4.73], "Zr103": [9.37, 10.25, 8.75], "Zr104": [3.12, 7.51, 4.69], "Zr105": [1.57, 9.12, 7.35], "Zr106": [6.62, 9.15, 9.83], "Zr107": [5.93, 1.19, 10.98], "Sc108": [1.49, 9.95, 1.99]}}, "gap_in_hse06_ev": 5.15, "gap_in_r2scan_ev": 3.99, "levels": [{"charges": "0/−1", "above_valence_edge_in_hse06_ev": 1.23, "below_conduction_edge_in_hse06_ev": 3.92, "above_valence_edge_in_r2scan_ev": 0.54, "notes_on_hse06": ["Here a carrier lies mainly on the film's atoms beyond the defect's first neighbours at charge 0, in a trap that the film has anyway or that the defect made."]}], "states_in_hse06": [{"charge": "0", "unpaired_electrons": 1, "carriers": "some trapped elsewhere in the film", "lowest_of_the_charges_tried_at_fermi_levels": "below 1.23 eV", "formation_energy_in_r2scan_ev": 1.91, "bonds_of_the_added_Sc": "O at 2.07, O at 2.07, O at 2.16, O at 2.18, O at 2.20, O at 2.31, O at 2.54 Å", "atoms_with_most_spin": [{"atom": "O36", "spin": 0.71, "from_the_added_atom_angstrom": 3.9, "bonds": "Zr at 2.02, Zr at 2.09 Å"}, {"atom": "O1", "spin": 0.25, "from_the_added_atom_angstrom": 2.3, "bonds": "Zr at 2.18, Zr at 2.28, Sc at 2.31, Zr at 2.33 Å"}], "other_minima": [{"uncorrected_energy_over_this_in_hse06_ev": 0.14, "unpaired_electrons": 1}, {"uncorrected_energy_over_this_in_hse06_ev": 0.81, "unpaired_electrons": 1}], "unpaired_electrons_tried_in_either_method": [1], "starts": {"HSE06": 3, "r²SCAN": 8}, "largest_force_ev_per_angstrom": 0.027, "relaxed_positions_of_atoms_that_moved_over_0.15_angstrom": {"O12": [6.56, 1.23, 4.73], "O36": [4.41, 10.98, 4.37], "Zr101": [2.42, 10.81, 4.71]}}, {"charge": "−1", "unpaired_electrons": 0, "lowest_of_the_charges_tried_at_fermi_levels": "above 1.23 eV", "formation_energy_in_r2scan_ev": 2.45, "correction_included_in_hse06_ev": 0.15, "bonds_of_the_added_Sc": "O at 2.06, O at 2.08, O at 2.14, O at 2.19, O at 2.20, O at 2.25, O at 2.62 Å", "unpaired_electrons_tried_in_either_method": [0], "starts": {"HSE06": 1, "r²SCAN": 7}, "largest_force_ev_per_angstrom": 0.019, "relaxed_positions_of_atoms_that_moved_over_0.15_angstrom": {"O35": [10.28, 11.17, 2.72]}}]}